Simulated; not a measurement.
{"formula": "Pt12InSn3", "space_group": "P4/mmm", "property": "orbital make-up of the electronic states", "method": {"name": "r²SCAN, with Löwdin's projections of the states", "program": "our DFT code", "known_error": "In our tests on 61 crystals, our DFT code and VASP agreed within 0.05 eV on a centre and 1 point on a share nine times in ten, but another choice of orbitals often changes a share by 10 to 60% of itself, and typically moves a centre by 0.1 eV, or by 0.3 for an early metal's d and 0.7 for a metal's p."}, "notes": ["Our DFT code projects the states on free atoms' orbitals, made orthogonal by Löwdin's method, and our own script averages over energy, so counts and shares are approximate.", "A shell's centre is the mean energy of the middle 80% of its filled states, over all its element's atoms, and its marks are the means around their 10% and 90% points. Its count includes its share of the bonds, so a formally empty shell has one too.", "Energies are from the Fermi level, and states are counted down to −12 eV, or −17 for In 5s, In 5p, Sn 5s and Sn 5p. A shell may have gaps between its marks, so its centre is a mean and needn't be a level. Weight in a distant band can pull a mark far out, and the centre too.", "Densities of states are of both spins, and are converged to about 5%, except beside narrow peaks and in dips. Those at the Fermi level are averaged over about 0.1 eV, so beside a steep edge they take in its tail.", "The rest of the states lies in shells that aren't named, such as most elements' outer s, or in no orbital, as between the atoms. Most metals' empty p shells aren't projected on, so their neighbours' counts and shares take in part of that weight.", "These states are calculated without spin–orbit coupling, which would split In 5p, Pt 5d and Sn 5p."], "values": {"filled_shells": {"Pt 5d": {"electrons_per_atom": 9.0, "centre_eV": -3.35, "lower_mark_eV": -5.8, "upper_mark_eV": -1.1}, "In 5s": {"electrons_per_atom": 1.2, "centre_eV": -6.31, "lower_mark_eV": -9.0, "upper_mark_eV": -0.8}, "In 5p": {"electrons_per_atom": 2.0, "centre_eV": -4.82, "lower_mark_eV": -7.8, "upper_mark_eV": -1.9}, "Sn 5s": {"electrons_per_atom": 1.4, "centre_eV": -8.12, "lower_mark_eV": -10.7, "upper_mark_eV": -1.1}, "Sn 5p": {"electrons_per_atom": 2.4, "centre_eV": -5.37, "lower_mark_eV": -7.7, "upper_mark_eV": -2.2}}, "states_at_the_fermi_level_per_eV_per_atom": 0.39, "mean_states_per_eV_per_atom_in_ranges_from_the_fermi_level": {"−1.5 to 0 eV": 0.78, "−0.3 to 0 eV": 0.51, "0 to 0.3 eV": 0.29, "0 to 1.5 eV": 0.37}, "shares_at_the_fermi_level_percent": {"Pt 5d": 97, "Sn 5p": 2, "the rest": 1}, "states_at_the_fermi_level_per_eV_per_atom_of_its_element": {"Pt 5d": 0.5, "In 5s": 0.001, "In 5p": 0.02, "Sn 5s": 0.0, "Sn 5p": 0.031}}, "structure": {"cell": {"a": 4.023, "c": 16.08}, "sites": [["Pt", "1a", 0, 0, 0], ["Pt", "1b", 0, 0, 0.5], ["Pt", "2g", 0, 0, 0.2511], ["Pt", "4i", 0, 0.5, 0.1252], ["Pt", "4i", 0, 0.5, 0.375], ["In", "1c", 0.5, 0.5, 0], ["Sn", "1d", 0.5, 0.5, 0.5], ["Sn", "2h", 0.5, 0.5, 0.2474]], "relaxed_in": "r²SCAN", "starting_structure": "a calculated one from the Alexandria database"}, "ground_state": {"method": "r²SCAN", "program": "our DFT code", "energy_above_hull_meV_per_atom": 0, "magnetic_order": "none"}, "notes_on_the_results": {"notes": ["Within 1.5 eV of the Fermi level the density of states, per eV and atom and averaged over about 0.1 eV, is highest (1.25) at the lower end of that range. Within 1.5 eV of the Fermi level it is lowest (0.11) at +0.40 eV."]}, "run_times": {"this_property": ["Our DFT code, r²SCAN single point with density of states (16 atoms, 243 k-points, 1,024-point k-mesh for the density of states): 33 s on 16 vCPUs (AMD EPYC)."]}}